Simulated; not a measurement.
{"formula": "Ca2Zn2Ge", "space_group": "C2/m", "property": "Bader charges", "method": {"name": "r²SCAN, with Bader's analysis of the density", "program": "our DFT code", "known_error": "In our tests on over 100 crystals, our DFT code's and VASP's mean charges of an element differed by 0.01 e in the median, and by about 0.3 e at most, in perchlorates, where our DFT code's match a calculation with all the electrons."}, "notes": ["Sites are numbered by element in the order of the structure's list, and are given only where an element's atoms differ by 0.05 e or more.", "A Bader charge is not an oxidation state: in a salt it's usually smaller, and in an alloy it also counts how the atoms share the space.", "Our own script averages the atoms' charges, and gives any maximum of the density on a bond between two like atoms of a non-metal or metalloid to those atoms.", "Electrons between the atoms, as in an electride, count as an atom's unless the density has a maximum there."], "structure": {"cell": {"a": 12.407, "b": 4.24, "c": 9.152, "beta": 108.36}, "sites": [["Ca", "4i", 0.1156, 0, 0.4006], ["Ca", "4i", 0.1432, 0, 0.0008], ["Zn", "4i", 0.3803, 0, 0.296], ["Zn", "4i", 0.4667, 0, 0.8504], ["Ge", "4i", 0.2453, 0, 0.7384]], "relaxed_in": "r²SCAN", "starting_structure": "a calculated one from the Alexandria database"}, "values": {"mean_charges_e": {"Ca": 1.35, "Zn": -0.6, "Ge": -1.49}, "charges_of_unlike_sites_e": {"Ca1": 1.38, "Ca2": 1.32, "Zn1": -0.4, "Zn2": -0.81}, "mean_basin_volumes_Å3": {"Ca": 15.2, "Zn": 25.5, "Ge": 32.8}}, "ground_state": {"method": "r²SCAN", "program": "our DFT code", "energy_above_hull_meV_per_atom": 92, "magnetic_order": "none"}, "run_times": {"this_property": ["Our DFT code, r²SCAN single point with Bader charges (10 atoms, 400 k-points): 23 s on 16 vCPUs (Intel Xeon)."]}}